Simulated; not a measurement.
{"formula": "Cu2MgMn3O8", "space_group": "P4_332", "property": "infrared spectrum", "method": {"name": "PBEsol+U (U = 7 eV on Cu and 3.9 eV on Mn), from the harmonic vibrations at Γ and the Born charges", "program": "dft", "known_error": "In our tests of r²SCAN on 200 measured infrared and Raman lines of 41 crystals, half of the frequencies were within 1.6% and nine in ten within 7%, soft ones worst, but no intensity was compared with a measurement; none of those tests was on a magnet or was in PBEsol+U."}, "notes": ["Only a few kinds of bond are examined in naming a mode's motion, so it may also stretch others.", "The lines are at their harmonic, transverse frequencies. Stability away from Γ wasn't calculated. Intensities are areas, averaged over directions and for a mole of the formula as it's written. A relative one has the largest as 100, and is null where symmetry forbids the line. Only the main shares of the kinetic energy are given.", "The remaining notes are on the crystal's structure and ground state.", "r²SCAN binds monovalent Cu in oxides too weakly against divalent Cu and the metal, by about 0.1 eV for each Cu atom in our test against measurement. So it makes Cu₂O unstable against CuO and Cu, though the real one is stable.", "r²SCAN+U can choose the wrong magnetic order, or give one to a crystal that really has none."], "caution": "Some of these results are doubtful; see the notes after them.", "structure": {"cell": {"a": 8.292}, "sites": [["Cu", "8c", 0.5041, 0.5041, 0.5041], ["Mg", "4a", 0.125, 0.125, 0.125], ["Mn", "12d", 0.125, 0.6218, 0.6282], ["O", "8c", 0.3647, 0.3647, 0.3647], ["O", "24e", 0.1027, 0.877, 0.1083]], "relaxed_in": "r²SCAN+U (U = 1.7 eV on Mn)", "starting_structure": "a calculated one from the Materials Project"}, "values": {"infrared_active_lines": 21, "strongest_line_cm-1": 464, "its_intensity_km_per_mol": 1960, "total_intensity_km_per_mol": 9133, "highest_polar_longitudinal_frequency_cm-1": 628, "lines": [{"frequency_cm-1": 94, "symmetry": "A1", "relative_intensity": null, "raman_active": true, "kinetic_energy": "Cu 77%"}, {"frequency_cm-1": 101, "symmetry": "T2", "relative_intensity": null, "raman_active": true, "kinetic_energy": "Cu 79%"}, {"frequency_cm-1": 106, "symmetry": "E", "relative_intensity": null, "raman_active": true, "kinetic_energy": "Cu 78%"}, {"frequency_cm-1": 113, "symmetry": "E", "relative_intensity": null, "raman_active": true, "kinetic_energy": "Cu 50%, O 20%, Mn 20%"}, {"frequency_cm-1": 117, "symmetry": "T1", "relative_intensity": 0, "raman_active": false, "kinetic_energy": "Cu 58%, Mn 20%, O 16%"}, {"frequency_cm-1": 121, "symmetry": "A2", "relative_intensity": null, "raman_active": false, "kinetic_energy": "Cu 82%"}, {"frequency_cm-1": 128, "symmetry": "T2", "relative_intensity": null, "raman_active": true, "kinetic_energy": "Cu 96%"}, {"frequency_cm-1": 133, "symmetry": "T1", "relative_intensity": 0, "raman_active": false, "kinetic_energy": "Cu 94%"}, {"frequency_cm-1": 137, "symmetry": "T2", "relative_intensity": null, "raman_active": true, "kinetic_energy": "Cu 97%"}, {"frequency_cm-1": 154, "symmetry": "T1", "relative_intensity": 2, "raman_active": false, "kinetic_energy": "Cu 67%, Mn 18%"}, {"frequency_cm-1": 156, "symmetry": "E", "relative_intensity": null, "raman_active": true, "kinetic_energy": "Cu 49%, Mn 27%, O 16%"}, {"frequency_cm-1": 157, "symmetry": "T1", "relative_intensity": 0, "raman_active": false, "kinetic_energy": "Cu 43%, Mn 29%, O 19%"}, {"frequency_cm-1": 161, "symmetry": "A2", "relative_intensity": null, "raman_active": false, "kinetic_energy": "Mn 48%, O 28%, Cu 17%"}, {"frequency_cm-1": 182, "symmetry": "T2", "relative_intensity": null, "raman_active": true, "kinetic_energy": "Mn 54%, O 24%, Mg 22%"}, {"frequency_cm-1": 209, "symmetry": "A1", "relative_intensity": null, "raman_active": true, "kinetic_energy": "Mn 48%, O 29%, Cu 22%"}, {"frequency_cm-1": 230, "symmetry": "T2", "relative_intensity": null, "raman_active": true, "kinetic_energy": "Mn 51%, O 31%, Cu 17%"}, {"frequency_cm-1": 238, "symmetry": "T1", "relative_intensity": 0, "raman_active": false, "kinetic_energy": "Mn 59%, O 38%"}, {"frequency_cm-1": 241, "symmetry": "T2", "relative_intensity": null, "raman_active": true, "kinetic_energy": "Mn 63%, O 32%"}, {"frequency_cm-1": 248, "symmetry": "E", "relative_intensity": null, "raman_active": true, "kinetic_energy": "Mn 35%, O 29%, Cu 19%"}, {"frequency_cm-1": 250, "symmetry": "T1", "relative_intensity": 2, "raman_active": false, "kinetic_energy": "Mg 48%, Mn 34%, O 17%"}, {"frequency_cm-1": 252, "symmetry": "T2", "relative_intensity": null, "raman_active": true, "kinetic_energy": "Mg 41%, Mn 31%, O 25%"}, {"frequency_cm-1": 266, "symmetry": "E", "relative_intensity": null, "raman_active": true, "kinetic_energy": "Mn 41%, O 36%, Mg 22%"}, {"frequency_cm-1": 292, "symmetry": "T1", "relative_intensity": 0, "raman_active": false, "kinetic_energy": "Mn 51%, O 37%"}, {"frequency_cm-1": 310, "symmetry": "E", "relative_intensity": null, "raman_active": true, "kinetic_energy": "Mn 69%, Mg 22%"}, {"frequency_cm-1": 314, "symmetry": "A2", "relative_intensity": null, "raman_active": false, "kinetic_energy": "Mg 35%, O 33%, Mn 31%"}, {"frequency_cm-1": 357, "symmetry": "T1", "relative_intensity": 21, "raman_active": false, "kinetic_energy": "Mn 49%, O 25%, Mg 23%"}, {"frequency_cm-1": 360, "symmetry": "T1", "relative_intensity": 0, "raman_active": false, "kinetic_energy": "O 79%, Mn 17%"}, {"frequency_cm-1": 368, "symmetry": "T2", "relative_intensity": null, "raman_active": true, "kinetic_energy": "O 77%, Mn 16%"}, {"frequency_cm-1": 371, "symmetry": "E", "relative_intensity": null, "raman_active": true, "kinetic_energy": "O 81%, Mn 16%"}, {"frequency_cm-1": 380, "symmetry": "T2", "relative_intensity": null, "raman_active": true, "kinetic_energy": "Mn 49%, O 40%"}, {"frequency_cm-1": 394, "symmetry": "T1", "relative_intensity": 35, "raman_active": false, "kinetic_energy": "O 59%, Mg 29%"}, {"frequency_cm-1": 398, "symmetry": "E", "relative_intensity": null, "raman_active": true, "kinetic_energy": "O 71%, Mg 15%"}, {"frequency_cm-1": 406, "symmetry": "T1", "relative_intensity": 0, "raman_active": false, "kinetic_energy": "O 42%, Mn 31%, Mg 27%"}, {"frequency_cm-1": 409, "symmetry": "T2", "relative_intensity": null, "raman_active": true, "kinetic_energy": "O 76%"}, {"frequency_cm-1": 451, "symmetry": "T1", "relative_intensity": 12, "raman_active": false, "kinetic_energy": "O 91%", "motion": "stretches Mn–O"}, {"frequency_cm-1": 451, "symmetry": "T2", "relative_intensity": null, "raman_active": true, "kinetic_energy": "O 91%", "motion": "stretches Mn–O"}, {"frequency_cm-1": 455, "symmetry": "A2", "relative_intensity": null, "raman_active": false, "kinetic_energy": "Mg 44%, O 43%"}, {"frequency_cm-1": 462, "symmetry": "A2", "relative_intensity": null, "raman_active": false, "kinetic_energy": "O 79%, Mn 15%", "motion": "stretches Mn–O"}, {"frequency_cm-1": 464, "symmetry": "T1", "relative_intensity": 100, "raman_active": false, "kinetic_energy": "O 86%", "motion": "stretches Mn–O"}, {"frequency_cm-1": 464, "symmetry": "E", "relative_intensity": null, "raman_active": true, "kinetic_energy": "O 88%", "motion": "stretches Mn–O"}, {"frequency_cm-1": 468, "symmetry": "T1", "relative_intensity": 31, "raman_active": false, "kinetic_energy": "O 87%", "motion": "stretches Mn–O"}, {"frequency_cm-1": 469, "symmetry": "A1", "relative_intensity": null, "raman_active": true, "kinetic_energy": "O 100%"}, {"frequency_cm-1": 469, "symmetry": "T2", "relative_intensity": null, "raman_active": true, "kinetic_energy": "O 87%", "motion": "stretches Mn–O"}, {"frequency_cm-1": 470, "symmetry": "E", "relative_intensity": null, "raman_active": true, "kinetic_energy": "O 88%", "motion": "stretches Mn–O"}, {"frequency_cm-1": 470, "symmetry": "T2", "relative_intensity": null, "raman_active": true, "kinetic_energy": "O 94%", "motion": "stretches Mn–O"}, {"frequency_cm-1": 477, "symmetry": "T1", "relative_intensity": 92, "raman_active": false, "kinetic_energy": "O 71%, Mg 18%"}, {"frequency_cm-1": 482, "symmetry": "A1", "relative_intensity": null, "raman_active": true, "kinetic_energy": "O 93%"}, {"frequency_cm-1": 489, "symmetry": "T2", "relative_intensity": null, "raman_active": true, "kinetic_energy": "O 93%", "motion": "stretches Mn–O"}, {"frequency_cm-1": 489, "symmetry": "T1", "relative_intensity": 64, "raman_active": false, "kinetic_energy": "O 89%", "motion": "stretches Mn–O"}, {"frequency_cm-1": 492, "symmetry": "E", "relative_intensity": null, "raman_active": true, "kinetic_energy": "O 91%", "motion": "stretches Mn–O"}, {"frequency_cm-1": 503, "symmetry": "A2", "relative_intensity": null, "raman_active": false, "kinetic_energy": "O 61%, Mn 32%", "motion": "stretches Mn–O and Cu–O"}, {"frequency_cm-1": 509, "symmetry": "T2", "relative_intensity": null, "raman_active": true, "kinetic_energy": "O 95%"}, {"frequency_cm-1": 520, "symmetry": "A2", "relative_intensity": null, "raman_active": false, "kinetic_energy": "O 60%, Mn 39%"}, {"frequency_cm-1": 535, "symmetry": "T1", "relative_intensity": 22, "raman_active": false, "kinetic_energy": "O 88%", "motion": "stretches Mn–O and Cu–O"}, {"frequency_cm-1": 541, "symmetry": "E", "relative_intensity": null, "raman_active": true, "kinetic_energy": "O 96%", "motion": "stretches Mn–O"}, {"frequency_cm-1": 552, "symmetry": "T2", "relative_intensity": null, "raman_active": true, "kinetic_energy": "O 95%", "motion": "stretches Mn–O"}, {"frequency_cm-1": 553, "symmetry": "E", "relative_intensity": null, "raman_active": true, "kinetic_energy": "O 92%", "motion": "stretches Mn–O"}, {"frequency_cm-1": 558, "symmetry": "T1", "relative_intensity": 62, "raman_active": false, "kinetic_energy": "O 62%, Mn 29%", "motion": "stretches Mn–O"}, {"frequency_cm-1": 569, "symmetry": "T2", "relative_intensity": null, "raman_active": true, "kinetic_energy": "O 77%, Mn 22%", "motion": "stretches Mn–O"}, {"frequency_cm-1": 575, "symmetry": "T2", "relative_intensity": null, "raman_active": true, "kinetic_energy": "O 83%, Mn 16%", "motion": "stretches Mn–O and Cu–O"}, {"frequency_cm-1": 579, "symmetry": "A1", "relative_intensity": null, "raman_active": true, "kinetic_energy": "O 71%, Mn 29%", "motion": "stretches Mn–O"}, {"frequency_cm-1": 584, "symmetry": "E", "relative_intensity": null, "raman_active": true, "kinetic_energy": "O 75%, Mn 24%", "motion": "stretches Mn–O"}, {"frequency_cm-1": 590, "symmetry": "T1", "relative_intensity": 0, "raman_active": false, "kinetic_energy": "O 83%, Mn 17%", "motion": "stretches Mn–O and Cu–O"}, {"frequency_cm-1": 594, "symmetry": "T2", "relative_intensity": null, "raman_active": true, "kinetic_energy": "O 82%, Mn 18%", "motion": "stretches Mn–O and Cu–O"}, {"frequency_cm-1": 599, "symmetry": "T1", "relative_intensity": 1, "raman_active": false, "kinetic_energy": "O 97%", "motion": "stretches Cu–O and Mn–O"}, {"frequency_cm-1": 606, "symmetry": "T1", "relative_intensity": 19, "raman_active": false, "kinetic_energy": "O 71%, Mn 27%", "motion": "stretches Mn–O"}, {"frequency_cm-1": 611, "symmetry": "T2", "relative_intensity": null, "raman_active": true, "kinetic_energy": "O 85%", "motion": "stretches Mn–O"}, {"frequency_cm-1": 614, "symmetry": "A1", "relative_intensity": null, "raman_active": true, "kinetic_energy": "O 98%", "motion": "stretches Cu–O and Mn–O"}, {"frequency_cm-1": 634, "symmetry": "A2", "relative_intensity": null, "raman_active": false, "kinetic_energy": "O 89%", "motion": "stretches Mn–O and Cu–O"}]}, "ground_state": {"method": "r²SCAN+U", "program": "dft", "energy_above_hull_meV_per_atom": 4, "magnetic_order": "ferrimagnetic"}, "notes_on_the_results": {"notes": ["In r²SCAN+U the gap is under 0.3 eV, so the crystal was relaxed again in PBEsol+U, with a U of 7 eV on Cu and 3.9 eV on Mn. These results are for that crystal, and the structure that is given is the one from which it began. The new cell is 1.0% larger, and its gap on the k-mesh is 0.91 eV.", "By symmetry, the optical modes are 6A1 + 14E + 20T2, seen in Raman spectra alone; 21T1, seen in infrared spectra alone; and 8A2, seen in neither.", "The second strongest line, at 477 cm⁻¹, is 92% as strong as the strongest, so a small error could make them change places.", "The Born charges, as means over directions and each element's atoms, are 1.05 for Cu, 2.07 for Mg, 3.54 for Mn and −1.85 for O. A line's dipole needn't follow from the mean Born charges, since their principal values run from 1.39 to 3.44 for Mg, from 1.82 to 5.96 for Mn and from −2.84 to −0.90 for O. A flat surface's strongest phonon polariton, at which the permittivity is −1, lies at 622 cm⁻¹, and most of its motion is that of lines of higher frequency than the one at 464 cm⁻¹.", "The remaining notes are on the crystal's structure and ground state.", "The crystal has moments on Cu, which has no U, and in our tests on such compounds so narrow a gap in r²SCAN+U was typically a seventh of HSE06's."]}, "run_times": {"this_property": ["PBEsol+U single point (56 atoms, 3×3×3 k-mesh, spin-polarised): 58 s on 4 vCPUs (Intel Xeon).", "PBEsol+U single point, 2 runs (56 atoms, spin-polarised): 31 s (128 k-points) and 48 s (5×5×5 k-mesh) on 16 vCPUs.", "PBEsol+U relaxation (56 atoms, 32 k-points, spin-polarised, 6 steps): 36 s on 16 vCPUs (Intel Xeon).", "PBEsol+U single point with band energies, 3 runs (56 atoms, 5×5×5 k-mesh, spin-polarised): from 52 s (bands at 2 k-points) to 93 s (bands at 19 k-points) on 16 vCPUs (Intel Xeon), summing to 3.7 min.", "PBEsol+U DFPT Γ-point phonons, permittivity and Born charges with their ground state (56 atoms, 54 k-points, further k-points of its own for the field's response, spin-polarised): 20 min on 16 vCPUs (Intel Xeon).", "Together these used 6.8 vCPU-hours."]}}